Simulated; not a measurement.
{"reaction": "GeF4(AsH3) → GeF4 + AsH3", "what": "Loss of AsH3 from (arsine)tetrafluorogermanium as a neutral molecule, in the gas", "ligands": {"AsH3": "arsine"}, "about": "Each species is calculated as one uncharged molecule in vacuum, in its lowest form found, whatever its form in a real solid, liquid or vapour. Molecules are chosen to fill series, and some have never been made.", "series": ["Loss of AsH3 from MF4(AsH3) as a neutral molecule, in the gas", "Loss of L from GeF4L as a neutral molecule, in the gas"], "method": {"program": "The DFT code, in Gaussian basis sets, with all electrons and scalar relativity (X2C).", "structures": "Shapes, conformers and spins were searched with the learned potential OrbMol-v2. The lowest few of each spin were then relaxed in PBE0-D3(BJ), which also gave the harmonic vibrations. That used x2c-TZVPPall on C and H, and the energies' basis on other atoms.", "energies": "Single points on those structures, each with a search for lower electronic states, in x2c-TZVPPall (quadruple zeta from K on) with added diffuse functions, and with no counterpoise correction. Open shells are unrestricted, and so is a singlet where that lowers it. Each species has the spin that is lowest in ωB97M-V, which is the main method. ωB97M(2) is a double hybrid.", "CCSD(T)": "On restricted Hartree–Fock orbitals, in x2c-TZVPPall, plus MP2's change on going to x2c-QZVPPall with added diffuse functions. Hf to Hg instead have cc-pwCVTZ-PP and cc-pwCVQZ-PP, with core potentials. The valence is correlated, with any shells just under it, and the rest is frozen. It isn't extrapolated to a complete basis.", "thermal_terms": "An ideal gas at 1 bar, of rigid rotors with PBE0-D3(BJ)'s unscaled harmonic vibrations. The entropy of modes under about 100 cm⁻¹ is damped by Grimme's formula. Only one conformer counts, so entropies and free energies of floppy molecules are rough. All the methods share these terms, and the spin–orbit shift.", "charges_and_bond_orders": "Intrinsic charges and spin populations come from the DFT code's own form of intrinsic atomic orbitals, and bond orders are Wiberg–Mayer indices in similar orbitals.", "spin_orbit_coupling": "Only degenerate radicals' first-order lowering is counted, from their PBE0 orbitals, or for a free atom from the DFT code's built-in PBE atom."}, "check_against_measurements": "This reaction counts as unchecked, as the check had too few cases like it. On 25 measured binding enthalpies of neutral ligands (mostly CO on transition metals, and amines and ethers on group 13), ωB97M-V is off by a mean of 13 kJ/mol (12%), and misses the marks that were set beforehand.", "check_of_the_search": "Of 139 random reactions that were searched again, with 2.5 times the effort and other random starts, 0 of 263 species and 2 of 32 saddles came out over 4 kJ/mol lower. The largest fall in a barrier was 41 kJ/mol (13%). The reaction enthalpies moved by a mean of 0.1 kJ/mol (0.04%). That leaves out 1 whose repeat hadn't ended.", "products_less_reactants": {"enthalpy_at_298_K_kJ_per_mol": {"ωB97M-V": 6.9, "PBE0-D3(BJ)": 7.0, "r²SCAN-D4": 6.8, "ωB97M(2)": 5.5, "CCSD(T)": 4.5}, "agreement": "The 5 values agree on its sign. They span 3 kJ/mol, or 37% of ωB97M-V's.", "its_parts_kJ_per_mol": {"ωB97M-V electronic energy": 12.2, "spin–orbit shift": 0.0, "PBE0-D3(BJ) zero-point energy": -2.7, "heating to 298 K": -2.6}, "PBE0-D3(BJ)_entropy_at_298_K_J_per_mol_K": 103, "ωB97M-V_Gibbs_energy_at_1_bar_kJ_per_mol": {"298 K": -24, "500 K": -48, "700 K": -73}, "D3(BJ)_dispersion's_part_of_PBE0's_value_kJ_per_mol": 5.8}, "the_broken_bond_in_PBE0-D3(BJ)": {"ligand": "AsH3", "binds": "not bonded to the centre", "distances_Å": {"Ge–As": 3.521}, "bond_order": 0.07, "ligand's_intrinsic_charge_e": 0.05, "ligand's_Bader_charge_e": 0.05, "electronic_energy_to_part_the_unrelaxed_fragments_kJ_per_mol": 15, "their_relaxation_afterwards_kJ_per_mol": {"the rest": -3, "the ligand": 0}}, "ceilings_on_the_rate": {"method": "A rough ceiling, as no path was searched: the equilibrium constant, times the rate at which the two products would rejoin if every collision of hard spheres 5 Å across did so, and at most kT/h. A barrier to rejoining, a change of spin or the need to line up makes the real rate lower, perhaps by powers of ten. It's the forward rate alone, in the high-pressure limit, so a small molecule at a reactor's pressure can be far slower, and a surface far faster. The rates aren't checked against measurements, and an error of 10 kJ/mol changes one 8-fold at 300 °C. The methods share their entropies, whose error can be tenfold too, and isn't in the spread.", "200 °C": "In every method it's at the cap that kT/h sets, 10^13.0 per s, so the energies don't limit it.", "300 °C": "In every method it's at the cap that kT/h sets, 10^13.1 per s, so the energies don't limit it.", "400 °C": "In every method it's at the cap that kT/h sets, 10^13.1 per s, so the energies don't limit it."}, "species": [{"species": "GeF4(AsH3)", "name": "(arsine)tetrafluorogermanium", "formula": "H3AsF4Ge", "spin": "singlet", "starts_relaxed": {"by the learned potential": 32, "by DFT, until clearly higher": 5}, "in_PBE0-D3(BJ)": {"bonds_to_the_centre": [{"ligand": "F", "count": 4, "distances_Å": {"Ge–F": 1.691}, "bond_order": 0.71, "relaxed_force_constant_N_per_m": 517, "ligand's_intrinsic_charge_e": -0.52}, {"ligand": "AsH3", "count": 1, "binds": "not bonded to the centre", "distances_Å": {"Ge–As": 3.521}, "bond_order": 0.07, "ligand's_intrinsic_charge_e": 0.05}], "angles_degrees": {"F–Ge–F": [107, 112]}, "centre's_charge_e": {"intrinsic": 2.01, "Bader": 2.72}, "dipole_moment_D": 1.47, "highest_filled_level_eV": -8.26, "orbital_gap_eV": 6.41, "zero_point_energy_kJ_per_mol": 85.7, "entropy_at_298_K_J_per_mol_K": 423, "strongest_harmonic_infrared_bands_[cm⁻¹,km/mol]": [[253, 100], [777, 145], [790, 189], [2217, 86], [2235, 146]], "atoms_Å": "Ge 0.000 0.000 0.000; F -1.071 0.561 -1.182; F 0.727 -1.394 -0.615; F 1.125 1.230 0.268; F -0.916 -0.326 1.380; As 2.218 -1.153 2.480; H 2.449 -0.385 3.763; H 2.039 -2.472 3.202; H 3.697 -1.382 2.252"}}, {"species": "GeF4", "name": "germanium tetrafluoride", "formula": "F4Ge", "spin": "singlet", "starts_relaxed": {"by the learned potential": 16, "by DFT, until clearly higher": 3}, "in_PBE0-D3(BJ)": {"bonds_to_the_centre": [{"ligand": "F", "count": 4, "distances_Å": {"Ge–F": 1.686}, "bond_order": 0.72, "relaxed_force_constant_N_per_m": 540, "ligand's_intrinsic_charge_e": -0.51}], "angles_degrees": {"F–Ge–F": [109]}, "centre's_charge_e": {"intrinsic": 2.05, "Bader": 2.73}, "dipole_moment_D": 0.0, "highest_filled_level_eV": -12.75, "orbital_gap_eV": 10.66, "zero_point_energy_kJ_per_mol": 25.7, "entropy_at_298_K_J_per_mol_K": 303, "strongest_harmonic_infrared_bands_[cm⁻¹,km/mol]": [[265, 124], [795, 334]], "atoms_Å": "Ge 0.000 0.000 0.000; F 1.228 -0.919 -0.701; F 0.504 1.603 0.133; F -0.352 -0.608 1.533; F -1.380 -0.076 -0.965"}}, {"species": "AsH3", "name": "arsine", "formula": "H3As", "smiles": "[AsH3]", "spin": "singlet"}], "notes_on_the_results": {"remarks": ["In the lowest form found, AsH3 is only loosely held, over 1.3 times the sum of the covalent radii from the centre."]}, "run_times": ["search over shapes, conformers and spins, with the learned potential OrbMol-v2, 3 runs (4 to 9 atoms): 15 to 41 s each on 4 vCPUs (AMD EPYC).", "PBE0-D3(BJ) relaxations and vibrations, in the DFT code, 3 runs (4 to 9 atoms): 25 to 460 s each on 4 vCPUs (AMD EPYC).", "single points in four functionals, with PBE0's charges and bond orders, in the DFT code, 3 runs (4 to 9 atoms): 11 to 88 s each on 4 vCPUs (AMD EPYC).", "CCSD(T) in a triple-zeta basis, and MP2 in a quadruple-zeta one, in the DFT code (9 atoms): 63 s on 16 vCPUs (AMD EPYC).", "CCSD(T) in a triple-zeta basis, and MP2 in a quadruple-zeta one, in the DFT code (5 atoms): 12 s on 8 vCPUs (AMD EPYC).", "CCSD(T) in a triple-zeta basis, and MP2 in a quadruple-zeta one, in the DFT code (4 atoms): 5 s on 4 vCPUs (AMD EPYC).", "PBE0-D3(BJ) single points of the two unrelaxed fragments, in the DFT code (5 atoms): 9 s on 4 vCPUs (AMD EPYC)."]}